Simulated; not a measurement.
{"property": "binding energies and charge levels of a defect pair", "host": "β-Ga₂O₃", "formula": "Ga2O3", "space_group": "C2/m", "defect": "Cl on a site of O next to N on a site of O", "symbol": "Cl_O–N_O", "method": "The defects' values and the gaps are calculated by DFT, and not measured. The main ones are the hybrid HSE06's, with PBE0's and r²SCAN's beside them where those were obtained. The program is the DFT code, a plane-wave PAW code, at 420 eV, with one mean-value k-point in each supercell. In every functional the cell is held at r²SCAN's lattice, and the host's sites and the distances between them are r²SCAN's. At each charge r²SCAN relaxed many starts in the small cell (sites, bonds made or broken, spins and random moves), and the best of those in the main cell. HSE06 then relaxed the best few at the charges that might be stable, with further starts where a carrier might settle on one atom. PBE0, whose gap is wider, relaxed HSE06's lowest states again. Charged cells have Kumagai and Oba's correction (Phys. Rev. B 89, 195205), by our own code, with the static permittivity. Band edges are the perfect crystal's in the same functional, a hybrid's from a coarse mesh plus r²SCAN's change to a fine one, and they aren't shifted to the measured gap. As a check of the size, r²SCAN's lowest structures were relaxed again in the large cell. There is no spin–orbit coupling, dispersion term or vibrational energy. Each run's spin is collinear and fixed. Open shells with no net spin were tried only on dangling bonds in a covalent crystal, or where some moments had turned over by themselves. Holes on separate anions were mostly tried only with parallel spins, so their net spin is undecided.", "known_error": "Against 60 measured levels of pairs, most of them in Si and none a deep one in an oxide, this method's HSE06 missed by 0.09 eV on average and by at most 0.42, so close levels or spins may be in the wrong order, and 14 of the 60 came out metastable or at or beyond a band's edge. Against 18 measured binding energies HSE06 missed by 0.21 eV on average and by at most 0.74, nearly always binding too strongly. Other functionals' values weren't checked against measurements. Levels in wide-gap oxides and nitrides are probably less sure, since they move with the share of exact exchange. The large cell moved about 95% of r²SCAN's levels and bindings by 0.09 eV or less, though it tends to move a layered host's further. Searching 61 defects again, with three times the random moves, found a lower state in HSE06 for 5 of them, by 0.2 to 0.5 eV, and at 7 of 183 stable charges.", "definitions": "The two parts are nearest neighbours of their kinds of site, and an interstitial lies beside its partner or on an atom beside it. A binding energy is the separate parts' energy less the pair's, so it's positive where they attract. At a fixed charge the parts share it in the cheapest way that their counted states allow, which may leave a hole (h⁺) or an electron (e⁻) to the crystal. At a given Fermi level each has its own stable charge, and electrons come and go at that level. A neutral defect is the lowest of its neutral state and its charged ones with their carriers given to the crystal, at the band's edge or self-trapped. Each charge has the lowest sites, shape and spin that were found for it, so a level may join states on unlike sites. Levels are thermodynamic. Stable charges, structures and unlabelled values are HSE06's. A level at or just beyond an edge is of a localised state, and may lie inside the real gap, above all where HSE06's is too narrow. Another functional's values are for the same charges, from its own valence band, and may lie outside its own gap. They're left out where no such state was obtained in it, or its lowest isn't counted. A state isn't counted if a carrier has over 30% of its weight spread on the far half of the atoms, so shallow, hydrogen-like levels are missing, and such a donor or acceptor shows as charged across the gap. Nor is one in which the host breaks down at an extreme charge, by joining its anions with more holes than the parts bring or by further atoms leaving their sites, though most that have a milder charge's shape do count, as do most pairs with v_O at +2. Such states weren't searched in full. A state's energy is its cell's less the perfect cell's, with its electrons exchanged at the valence band's top and no reservoir for its atoms. Its nearest atoms are in Å from its middle. An atom's moment is the spin in its share of the cell, which can be a neighbour's dangling bond's. A small v is a vacancy.", "notes_with_values_in_HSE06_unless_they_name_another_method": ["Some of these results are doubtful; see the notes after them."], "band_gap_eV": {"HSE06": 4.18, "PBE0": 4.9, "r2SCAN": 3.03}, "binding_energies": {"at_fixed_charge": [{"reaction": "Cl_O(+1) + N_O(+3) → Cl_O–N_O(+4)", "binding_eV": {"HSE06": -1.58, "PBE0": -1.59, "r2SCAN": -1.59}}, {"reaction": "Cl_O(+1) + N_O(+1) → Cl_O–N_O(+2)", "binding_eV": {"HSE06": -0.26, "PBE0": -0.26, "r2SCAN": -0.27, "r2SCAN_in_the_large_cell": -0.25}}, {"reaction": "Cl_O(+1) + N_O(0) → Cl_O–N_O(+1)", "binding_eV": {"HSE06": 0.05, "PBE0": 0.05, "r2SCAN": 0.05, "r2SCAN_in_the_large_cell": 0.05}}, {"reaction": "Cl_O(+1) + N_O(-1) → Cl_O–N_O(0)", "binding_eV": {"HSE06": 0.68, "PBE0": 0.68, "r2SCAN": 0.68, "r2SCAN_in_the_large_cell": 0.67}}], "by_fermi_level_in_HSE06": [{"fermi_level": "the host's own trapped hole's", "reaction": "Cl_O(+1) + N_O(+4) + e⁻ → Cl_O–N_O(+4)", "binding_eV": {"HSE06": -2.41}}, {"fermi_level": "mid-gap", "reaction": "Cl_O(+1) + N_O(0) + e⁻ → Cl_O–N_O(0)", "binding_eV": {"HSE06": 0.3}}, {"fermi_level": "the conduction band's bottom", "reaction": "Cl_O(+1) + N_O(-1) → Cl_O–N_O(0)", "binding_eV": {"HSE06": 0.68}}], "between_neutral_defects_in_HSE06": {"binding_eV": {"HSE06": 2.39}, "with_their_carriers_in_the_crystal": ["Cl_O(+1)"]}, "further_apart_in_r2SCAN": {"charge": 0, "about": "Some pairings beyond nearest neighbours, on the nearest pair's kinds of site, each relaxed once at its spin, with no search. A negative energy means that it's bound more strongly.", "pairings": [{"sites_apart_Å": 4.01, "energy_above_the_nearest_pair_eV": {"r2SCAN": 0.23}}, {"sites_apart_Å": 4.41, "energy_above_the_nearest_pair_eV": {"r2SCAN": 0.4}}]}}, "stable_charges_in_HSE06": [4, 2, 1, 0], "charge_transition_levels": [{"transition": "(+4/+2)", "above_valence_band_eV": {"HSE06": 0.39, "PBE0": 0.77, "r2SCAN": -0.55}, "below_conduction_band_in_HSE06_eV": 3.8}, {"transition": "(+2/+1)", "above_valence_band_eV": {"HSE06": 1.3, "PBE0": 1.68, "r2SCAN": 0.23, "r2SCAN_in_the_large_cell": 0.27}, "below_conduction_band_in_HSE06_eV": 2.89}, {"transition": "(+1/0)", "above_valence_band_eV": {"HSE06": 1.84, "PBE0": 2.24, "r2SCAN": 1.09, "r2SCAN_in_the_large_cell": 1.1}, "below_conduction_band_in_HSE06_eV": 2.34}], "levels_of_metastable_charges_between": [{"transition": "(+4/+3)", "above_valence_band_eV": {"HSE06": 1.09, "r2SCAN": 0.19}, "below_conduction_band_in_HSE06_eV": 3.1}], "parts_alone": {"Cl_O": {"stable_charges_in_HSE06": [1], "charge_transition_levels": []}, "N_O": {"stable_charges_in_HSE06": [4, 2, 1, 0, -1], "charge_transition_levels": [{"transition": "(+4/+2)", "above_valence_band_eV": {"HSE06": 0.97, "PBE0": 1.35, "r2SCAN": 0.0, "r2SCAN_in_the_large_cell": 0.0}, "below_conduction_band_in_HSE06_eV": 3.21}, {"transition": "(+2/+1)", "above_valence_band_eV": {"HSE06": 1.22, "PBE0": 1.61, "r2SCAN": 0.31, "r2SCAN_in_the_large_cell": 0.31}, "below_conduction_band_in_HSE06_eV": 2.96}, {"transition": "(+1/0)", "above_valence_band_eV": {"HSE06": 1.61, "PBE0": 1.99, "r2SCAN": 0.55, "r2SCAN_in_the_large_cell": 0.57}, "below_conduction_band_in_HSE06_eV": 2.58}, {"transition": "(0/-1)", "above_valence_band_eV": {"HSE06": 2.48, "PBE0": 2.87, "r2SCAN": 1.72, "r2SCAN_in_the_large_cell": 1.73}, "below_conduction_band_in_HSE06_eV": 1.71}], "levels_of_metastable_charges_between": [{"transition": "(+4/+3)", "above_valence_band_eV": {"HSE06": 1.07, "PBE0": 1.46, "r2SCAN": 0.09, "r2SCAN_in_the_large_cell": 0.08}, "below_conduction_band_in_HSE06_eV": 3.11}, {"transition": "(+3/+2)", "above_valence_band_eV": {"HSE06": 0.87, "PBE0": 1.25, "r2SCAN": -0.08, "r2SCAN_in_the_large_cell": -0.08}, "below_conduction_band_in_HSE06_eV": 3.31}]}}, "states": [{"method": "HSE06", "charge": 4, "stable_for_fermi_levels_eV": [0.0, 0.39], "net_spin_μB": 2, "structure": "One Cl lies on a 4-fold site of O, with 4 Ga at 2.35 to 2.63 Å, 7 O at 2.78 to 2.99 Å and 1 N at 2.81 Å. One N lies between the sites, with 1 O at 1.25 Å and 1 Ga at 2.01 Å. A 4-fold site of O is empty, 2.76 Å from the Cl and 1.91 Å from the N. Those two atoms are 2.81 Å apart. Of the host's other atoms, these have drawn together: Ga–Ga from 3.62 to 2.79 Å, Ga–O from 3.30 to 2.05 Å, Ga–Ga from 3.62 to 2.78 Å and Ga–O from 3.30 to 2.04 Å. Of the host's other atoms, these have drawn apart: O–Ga from 1.94 to 2.71 Å. Its largest moments, in μB, are 1.27 on N and 0.47 on O.", "energy_eV": {"HSE06": -332.602}, "of_which_Kumagai_Oba_correction_eV": 2.38, "nearest_atoms": ["Cl 1.19 -0.69 -1.07", "N -0.19 -0.06 1.30", "O 0.39 -1.01 1.86", "Ga 1.16 1.18 0.47", "Ga -0.85 2.46 -1.81", "Ga -0.99 -0.95 -1.90", "Ga 0.92 -2.58 0.41", "O -0.65 0.75 -2.70", "O -1.98 0.77 2.92", "O 0.97 2.29 -1.02", "Ga 3.24 -0.78 -2.72", "O 0.55 2.47 1.63", "Ga -3.19 0.77 1.59"]}, {"method": "HSE06", "charge": 3, "stable_for_fermi_levels_eV": null, "net_spin_μB": 1, "structure": "One Cl lies on a 4-fold site of O, with 4 Ga at 2.36 to 2.53 Å and 8 O at 2.80 to 2.98 Å. One N lies between the sites, with 1 O at 1.36 Å and 2 Ga at 1.91 to 2.02 Å. A 4-fold site of O is empty, 2.93 Å from the Cl and 1.44 Å from the N. Those two atoms are 3.73 Å apart. Of the host's other atoms, these have drawn together: Ga–Ga from 3.62 to 2.85 Å and Ga–O from 3.30 to 2.08 Å. Of the host's other atoms, these have drawn apart: Ga–O from 1.94 to 2.54 Å. Its largest moments, in μB, are 0.76 on N and 0.13 on O.", "energy_eV": {"HSE06": -331.515}, "of_which_Kumagai_Oba_correction_eV": 1.463}, {"method": "HSE06", "charge": 2, "stable_for_fermi_levels_eV": [0.39, 1.3], "net_spin_μB": 0, "structure": "One Cl lies 0.36 Å from a 3-fold site of O, with 3 Ga at 2.23 to 2.43 Å and 2 O at 2.87 to 2.88 Å. One N lies 0.70 Å from a 3-fold site of O, with 1 O at 1.51 Å and 3 Ga at 1.88 to 2.05 Å. Those two atoms are 3.37 Å apart.", "energy_eV": {"HSE06": -331.831}, "of_which_Kumagai_Oba_correction_eV": 0.75, "nearest_atoms": ["Cl 0.84 -0.76 1.25", "N -0.84 0.76 -1.25", "O -0.53 0.78 -2.72", "Ga -0.03 -0.89 -0.80", "Ga 0.13 2.24 -0.34", "Ga -2.86 0.75 -0.94", "Ga 0.17 0.90 2.83", "Ga 0.17 -2.47 2.84", "O -2.72 2.33 -2.31", "O -2.70 -0.84 -2.31"], "next_state_found": {"method": "HSE06", "higher_by_eV": {"HSE06": 0.07}, "net_spin_μB": 0, "structure": "One Cl lies 0.32 Å from a 3-fold site of O, with 3 Ga at 2.29 to 2.38 Å and 5 O at 2.85 to 2.90 Å. One N lies 0.61 Å from a 3-fold site of O, with 1 O at 1.51 Å and 3 Ga at 1.97 to 2.00 Å. Those two atoms are 3.41 Å apart."}}, {"method": "HSE06", "charge": 1, "stable_for_fermi_levels_eV": [1.3, 1.84], "net_spin_μB": 1, "structure": "One Cl lies 0.38 Å from a 3-fold site of O, with 3 Ga at 2.28 to 2.41 Å and 5 O at 2.84 to 2.89 Å. One N lies on a 3-fold site of O, with 3 Ga at 1.89 to 1.93 Å. Those two atoms are 3.15 Å apart. Its largest moments, in μB, are 0.88 on N.", "energy_eV": {"HSE06": -330.533}, "of_which_Kumagai_Oba_correction_eV": 0.225, "nearest_atoms": ["Cl 1.27 0.77 -0.53", "N -1.27 -0.77 0.53", "Ga -2.30 0.78 0.21", "Ga -2.30 -2.33 0.23", "Ga 0.59 -0.94 1.02", "Ga 0.30 0.75 -2.59", "Ga 0.54 2.43 1.02", "O -1.84 -0.77 3.14"], "next_state_found": {"method": "HSE06", "higher_by_eV": {"HSE06": 0.24}, "net_spin_μB": 1, "structure": "One Cl lies 0.39 Å from a 3-fold site of O, with 3 Ga at 2.29 to 2.42 Å, 1 N at 2.84 Å and 4 O at 2.86 to 2.90 Å. One N lies on a 3-fold site of O, with 3 Ga at 1.89 to 1.97 Å. Those two atoms are 2.84 Å apart. Its largest moments, in μB, are 0.89 on N."}}, {"method": "HSE06", "charge": 0, "stable_for_fermi_levels_eV": [1.84, 4.18], "net_spin_μB": 0, "structure": "One Cl lies 0.43 Å from a 3-fold site of O, with 3 Ga at 2.24 to 2.44 Å and 2 O at 2.82 to 2.83 Å. One N lies on a 4-fold site of O, with 4 Ga at 1.87 to 1.96 Å. Those two atoms are 2.90 Å apart.", "energy_eV": {"HSE06": -328.689}, "of_which_Kumagai_Oba_correction_eV": 0, "nearest_atoms": ["Cl 0.42 0.00 -1.39", "N -0.42 0.00 1.39", "Ga -1.75 0.00 2.70", "Ga 1.38 0.00 2.15", "Ga -0.37 1.61 0.27", "Ga -0.36 -1.62 0.27", "Ga -0.57 0.00 -3.39", "O 1.64 -1.62 0.73", "O 1.65 1.62 0.73"], "next_state_found": {"method": "HSE06", "higher_by_eV": {"HSE06": 0.24}, "net_spin_μB": 0, "structure": "One Cl lies 0.34 Å from a 3-fold site of O, with 3 Ga at 2.32 to 2.37 Å and 5 O at 2.86 to 2.89 Å. One N lies on a 4-fold site of O, with 4 Ga at 1.80 to 1.95 Å. Those two atoms are 3.12 Å apart."}}], "search": {"charges_tried": [-2, -1, 0, 1, 2, 3, 4, 5, 6], "r2SCAN_relaxations_in_the_small_cell": 637, "r2SCAN_relaxations_in_the_main_cell": 58, "HSE06_relaxations": 22}, "host_crystal": {"lattice": "relaxed in r²SCAN", "primitive_cell_Å": ["0.0000 3.0389 0.0000", "-1.3883 0.0000 5.6397", "6.1273 -1.5195 0.0024"], "atoms_Å": ["Ga 0.7000 0.0000 1.6630", "Ga 4.0390 1.5195 3.9792", "Ga 3.9246 0.0000 1.0480", "Ga 0.8144 1.5195 4.5941", "O 1.1667 0.0000 3.4363", "O 3.5723 1.5195 2.2059", "O 2.0360 0.0000 0.3591", "O 2.7030 1.5195 5.2830", "O 5.0319 0.0000 4.2674", "O -0.2929 1.5195 1.3748"], "static_permittivity_in_r2SCAN_xx_yy_zz": [10.2, 10.4, 12.2], "supercells": {"small": {"atoms": 80, "nearest_image_Å": 9.5}, "main": {"atoms": 170, "nearest_image_Å": 12.6, "matrix": [[-2, -2, -1], [-4, 1, 0], [1, -1, -2]], "k_point": [0.23, -0.188, -0.083]}, "large": {"atoms": 340, "nearest_image_Å": 16.3}}}, "notes_on_the_results": {"notes_with_values_in_HSE06_unless_they_name_another_method": ["Cl_O–N_O(+4) fits a point charge poorly, so its correction may be off by 0.2 eV, by a rough estimate.", "Cl_O–N_O(+5) has a state in which atoms of the host have joined or left their sites, which isn't counted, whether the host or a guest holds the further holes. It would lie under the less positive charges for a Fermi level below 0.59 eV.", "Cl_O–N_O(+6) has a state in which atoms of the host have joined or left their sites, which isn't counted, whether the host or a guest holds the further holes. It would lie under the less positive charges for a Fermi level below 0.52 eV.", "N_O(+3) has another spin within 0.1 eV, so its spin is undecided.", "N_O(+5) has a state in which atoms of the host have joined or left their sites, which isn't counted, whether the host or a guest holds the further holes. It would lie under the less positive charges for a Fermi level below 1.03 eV.", "In HSE06 the host traps a hole by itself, 0.24 eV from the band's edge, so a further one that a defect holds no more than 0.05 eV deeper isn't counted."]}, "run_times": ["search of many r²SCAN relaxations, four at a time, in the small cell, 12 runs (80 atoms): 1,092 to 2,400 s each on 16 vCPUs (AMD EPYC).", "r²SCAN relaxation, in the main cell, 61 runs: 52 to 616 s each on 8 vCPUs (AMD EPYC, Intel Xeon).", "HSE06 band edges, in the primitive cell (10 atoms): 16 s on 32 vCPUs (AMD EPYC).", "r²SCAN band edges, in the primitive cell, 2 runs (10 atoms): 4 to 44 s each on 32 vCPUs (AMD EPYC).", "HSE06 relaxation, in the main cell, 23 runs: 7 to 30 s each on one H100.", "r²SCAN relaxation, in the large cell: 58 s on 32 vCPUs (AMD EPYC).", "r²SCAN relaxation, in the large cell, 4 runs: 7 to 13 s each on one H100.", "PBE0 relaxation, in the main cell, 5 runs: 6 to 9 s each on one H100.", "PBE0 band edges, in the primitive cell (10 atoms): 13 s on 32 vCPUs (AMD EPYC)."]}